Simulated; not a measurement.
{"formula": "RbLi2BiCl6", "space_group": "R-3", "property": "relaxed structure and formation energy", "method": {"name": "r²SCAN+rVV10", "program": "dft"}, "notes": ["A learned potential took the relaxation's first steps, and DFT finished it. No distortion of lower symmetry was looked for, except any that an order of spins or orbitals brings, so the crystal may be unstable against one.", "The values with spin–orbit coupling rest on a further run, with no atom moved. All the others leave it out. In our tests on four compounds of Pb, formation energies lay 0.12 eV per atom below measured enthalpies on average without the coupling, and 0.03 below with it.", "The hull is built from a list of measured and predicted phases of these elements, in the same method. Most of those were relaxed by a learned potential and then loosely by DFT, which in a few left the potential's cell as it was.", "Without spin–orbit coupling, which lowers free atoms of Tl, Pb, Bi and Po, the cohesive energy is too high.", "The formation energy is relative to bcc Rb, bcc Li, rhombohedral Bi and Cl₂ molecules.", "Our list of phases has no other structure of this formula, so none was compared.", "Without spin–orbit coupling, the gap in r²SCAN+rVV10 of a compound of Pb, Bi or Po can be far wider than the real one, as it is in PbTe and Bi₂Te₃.", "With spin–orbit coupling a gap in r²SCAN+rVV10 is usually too narrow, so it needn't be nearer the real one than the gap without."], "structure": {"cell": {"a": 6.576, "c": 23.436}, "sites": [["Rb", "3a", 0, 0, 0], ["Li", "6c", 0, 0, 0.171], ["Bi", "3b", 0, 0, 0.5], ["Cl", "18f", 0.0018, 0.349, 0.438]], "relaxed_in": "r²SCAN+rVV10", "before_relaxation": {"source": "a calculated one from the Alexandria database", "space_group": "R-3", "cell": {"a": 6.714, "c": 23.882}, "sites": [["Rb", "3a", 0, 0, 0], ["Li", "6c", 0, 0, 0.1726], ["Bi", "3b", 0, 0, 0.5], ["Cl", "18f", 0.0001, 0.3449, 0.4391]]}}, "values": {"formation_energy_eV_per_atom": -1.802, "energy_above_hull_meV_per_atom": 35, "cohesive_energy_eV_per_atom": 3.25, "band_gap_eV": 4.24, "gap_is_direct": false, "least_direct_gap_eV": 4.28, "density_g_per_cm3": 2.96, "volume_Å3_per_atom": 29.26, "magnetic_order": "none", "formation_energy_with_spin_orbit_eV_per_atom": -1.757, "band_gap_with_spin_orbit_eV": 3.33, "least_direct_gap_with_spin_orbit_eV": 3.37, "dimensions_of_bonding": 3, "is_polar": false, "nearest_neighbours_Å": {"Li–Cl": 2.53, "Bi–Cl": 2.71, "Rb–Cl": 3.26}, "neighbours": {"Rb": "6 Cl at 3.26 Å", "Li": "6 Cl (3 at 2.53 and 3 at 2.66 Å) [LiCl₆ octahedron, angles 86 to 94°]", "Bi": "6 Cl at 2.71 Å [BiCl₆ octahedron, angles 86 to 94°]", "Cl": "2 Li at 2.53 and 2.66 Å, 1 Bi at 2.71 Å and 1 Rb at 3.26 Å"}, "shortest_distances_of_other_pairs_Å": {"Li–Bi": 3.8, "Li–Li": 3.8}, "lowest_mixture_of_other_formulas": [{"formula": "LiCl", "space_group": "Fm-3m", "share_of_atoms": 0.4, "formation_energy_eV_per_atom": -2.126, "structure_is_from": "the Materials Project"}, {"formula": "RbBi2Cl7", "space_group": "P-1", "share_of_atoms": 0.333, "formation_energy_eV_per_atom": -1.485, "structure_is_by_analogy": true}, {"formula": "Rb2BiCl5", "space_group": "Pnma", "share_of_atoms": 0.267, "formation_energy_eV_per_atom": -1.843, "structure_is_from": "Alexandria"}], "energy_above_that_mixture_meV_per_atom": 35}, "notes_on_the_results": {"notes": ["Through its 6 Cl, Li shares edges with 3 Li and 3 Bi. Through its 6 Cl, Bi shares edges with 6 Li. That count leaves out Rb.", "No moments survive from a start with parallel spins.", "The band gap is indirect, from a point near k = (0, 0.19, 1.48) to the zone-boundary point k = (0, 0, 1.5). At their nearest, the two edges' k-points lie 0.21 Å⁻¹ apart. The least direct gap lies at the zone-boundary point k = (0, 0, 1.5). Here k is in the reciprocal axes of the conventional cell."], "on_the_method": {"known_error": "On compounds with a large volume per atom in our tests, it missed measured formation enthalpies by 0.06 eV per atom and volumes by 1.7% on average. Its competing phases and elements may have used any of our builds. Put on one zero, their energies agreed within 0.13 meV per atom in nine of ten, but about one magnetic run in fifty ended in another state."}}, "run_times": {"relaxation_and_ground_state": ["The learned potential PET-MAD, first guess at the structure, which DFT may not use (10 atoms): 11 s on 4 vCPUs (Intel Xeon).", "r²SCAN+rVV10 single point, 2 runs (10 atoms): 10 s (25 k-points) and 14 s (36 k-points, spin-polarised) on 4 vCPUs (Intel Xeon).", "r²SCAN+rVV10 single point (10 atoms, 196 k-points): 9 s on 16 vCPUs (Intel Xeon).", "r²SCAN+rVV10 relaxation (10 atoms, 36 k-points, 5 steps): 14 s on 4 vCPUs (Intel Xeon).", "r²SCAN+rVV10 single point with band energies (10 atoms, 36 k-points, bands at 51 k-points): 7 s on 16 vCPUs (Intel Xeon).", "r²SCAN+rVV10 single point with band energies, 2 runs (10 atoms, 36 k-points): 7 s (bands at 18 k-points) and 11 s (bands at 15 k-points) on 4 vCPUs (Intel Xeon).", "r²SCAN+rVV10+SOC single point with band energies, 2 runs (10 atoms, 25 k-points): 6 s (with a search for the band edges over many further k-points) and 7 s (bands at 10 k-points) on 16 vCPUs (Intel Xeon).", "Together these used 12 vCPU-minutes."]}}